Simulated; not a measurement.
{"formula": "MnSiO3", "space_group": "P2_1/c", "property": "orbital make-up of the electronic states", "method": {"name": "r²SCAN+U (U = 1.7 eV on Mn), with Löwdin's projections of the states", "program": "our DFT code", "known_error": "In our tests on eleven compounds of Cr to Ni, VASP's U, which acts on other orbitals than our DFT code's, gave the d states 1 to 9 points more of the valence edge, in one made the lowest empty state another band's, and moved the d states' centre up by up to 0.4 eV and the anion's p down by up to 0.6 in the five where those were compared, while another choice of orbitals often changes a share by 10 to 60% of itself."}, "notes": ["Our DFT code projects the states on free atoms' orbitals, made orthogonal by Löwdin's method, and our own script averages over energy, so counts and shares are approximate.", "A shell's centre is the mean energy of the middle 80% of its filled states, over all its element's atoms, and its marks are the means around their 10% and 90% points. Its count includes its share of the bonds, so a formally empty shell has one too.", "What a shell has below the lowest energy that is counted, as in the 2s bands of N, O and F, is left out, so its count can be short.", "Energies are from the valence-band top, and states are counted down to −12 eV. A shell may have gaps between its marks, so its centre is a mean and needn't be a level. Weight in a distant band can pull a mark far out, and the centre too.", "The U lowers the filled states of the shell that it acts on and raises the empty ones, so these figures depend on its size.", "The shares of the highest filled and the lowest empty state are means over any states that are degenerate with them. Those within 0.3 eV can differ, since a flatter band nearby can outweigh that state.", "The remaining notes are on the crystal's structure and ground state.", "The measured crystal that matches it was made under high pressure, and may be only metastable at normal pressure.", "In our tests on oxides of divalent Mn or Ni, the gap in r²SCAN with a U was mostly too narrow, by up to 1.8 eV.", "r²SCAN+U can choose the wrong magnetic order, or give one to a crystal that really has none."], "caution": "Some of these results are doubtful; see the notes after them.", "structure": {"cell": {"a": 9.616, "b": 9.234, "c": 5.318, "beta": 102.89}, "sites": [["Mn", "4e", 0.2481, 0.0122, 0.4797], ["Mn", "4e", 0.249, 0.649, 0.4836], ["Si", "4e", 0.0505, 0.1653, 0.8004], ["Si", "4e", 0.4552, 0.1628, 0.2414], ["O", "4e", 0.1013, 0.213, 0.1081], ["O", "4e", 0.1225, 0.6593, 0.77], ["O", "4e", 0.1297, 0.0182, 0.7548], ["O", "4e", 0.3722, 0.6615, 0.1945], ["O", "4e", 0.3801, 0.0071, 0.2187], ["O", "4e", 0.3968, 0.2404, 0.4792]], "relaxed_in": "r²SCAN+U (U = 1.7 eV on Mn)", "starting_structure": "a measured one from the Crystallography Open Database"}, "values": {"filled_shells": {"Mn 3d": {"electrons_per_atom": 5.2, "centre_eV": -2.45, "lower_mark_eV": -5.1, "upper_mark_eV": -0.4}, "Si 3p": {"electrons_per_atom": 0.9, "centre_eV": -6.05, "lower_mark_eV": -8.3, "upper_mark_eV": -3.2}, "O 2p": {"electrons_per_atom": 5.2, "centre_eV": -4.36, "lower_mark_eV": -7.4, "upper_mark_eV": -1.9}}, "shares_within_0.3_eV_of_the_valence_band_top_percent": {"Mn 3d": 56, "O 2p": 38, "Si 3p": 1, "the rest": 5}, "shares_within_0.3_eV_of_the_conduction_band_bottom_percent": {"Mn 3d": 4, "O 2p": 3, "Si 3p": 1, "the rest": 91}, "shares_of_the_highest_filled_state_percent": {"Mn 3d": 55, "O 2p": 40, "Si 3p": 1, "the rest": 4}, "shares_of_the_lowest_empty_state_percent": {"Mn 3d": 3, "O 2p": 1, "the rest": 95}}, "ground_state": {"method": "r²SCAN+U", "program": "our DFT code", "energy_above_hull_meV_per_atom": 0, "magnetic_order": "antiferromagnetic"}, "notes_on_the_results": {"notes": ["The rest of the states lies in shells that aren't named, such as most elements' outer s, or in no orbital, as between the atoms. At the conduction-band bottom it is so large that the named shells are a poor description. Most metals' empty p shells aren't projected on, so their neighbours' counts and shares take in part of that weight."]}, "run_times": {"this_property": ["Our DFT code, r²SCAN+U single point with density of states (40 atoms, 45 k-points, 396-point k-mesh for the density of states, spin-polarised): 8.7 min on 16 vCPUs (AMD EPYC)."]}}